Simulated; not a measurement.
{"formula": "LaCoRuGe2", "space_group": "I-4m2", "property": "plasma frequency and Fermi velocity", "method": {"name": "r²SCAN", "program": "The DFT code and BoltzTraP2 26.3.1", "known_error": "In our tests on 28 metals, its plasma frequencies missed the measured ones by 13% in the median and were mostly too high, most of all in the magnets Fe and FeSn, at 1.7 and 2.6 times the measured."}, "notes": ["BoltzTraP2 interpolated the bands from 210 irreducible k-points. The sums over the Fermi surface are at 300 K, without spin–orbit coupling. The plasma frequency is Drude's, unscreened. All electrons are taken to have one mean free path λ, which isn't calculated. Correlations that make electrons heavier are left out.", "The remaining notes are on the crystal's structure and ground state.", "r²SCAN puts the magnetic metals Cr, Fe and Co too low in energy beside many of their compounds, so one that has been made can seem unstable, most of all where that element is among its competing phases."], "values": {"plasma_frequency_eV": 3.75, "rms_fermi_velocity_1e5_m_per_s": 4.0, "resistivity_times_mean_free_path_1e-16_ohm_m2": 16.1, "lowest_plasma_frequency_eV": 2.93, "highest_plasma_frequency_eV": 5.01, "resistivity_times_mean_free_path_along_best_axis_1e-16_ohm_m2": 9.98, "resistivity_times_mean_free_path_along_worst_axis_1e-16_ohm_m2": 23.2}, "structure": {"cell": {"a": 4.158, "c": 10.395}, "sites": [["La", "2a", 0, 0, 0], ["Co", "2c", 0, 0.5, 0.25], ["Ru", "2d", 0, 0.5, 0.75], ["Ge", "4e", 0, 0, 0.3646]], "relaxed_in": "r²SCAN", "starting_structure": "a calculated one, made by putting other elements into a structure from the Materials Project or the Crystallography Open Database and relaxing it with the learned potential PET-OMat"}, "ground_state": {"method": "r²SCAN", "program": "dft", "energy_above_hull_meV_per_atom": 27, "magnetic_order": "none"}, "notes_on_the_results": {"notes": ["The plasma frequency is 2.93 eV in the ab plane and 5.01 along c, with a root mean square of 3.75. On their own k-mesh, these sums have 0.61 states per eV and atom at the Fermi level.", "The resistivity times λ is 23.2 × 10⁻¹⁶ Ω m² in the ab plane and 9.98 along c, with a harmonic mean of 16.1."]}, "run_times": {"this_property": ["r²SCAN single point with band energies, 3 runs (5 atoms, 512 k-points): from 19 s (bands at 89 k-points) to 30 s (bands at 320 k-points) on 4 vCPUs (AMD EPYC), summing to 74 s.", "BoltzTraP2, band interpolation and Boltzmann transport, 2 runs (5 atoms, 5 bands): 6 s (89 irreducible k-points) and 7 s (210 irreducible k-points) on 4 vCPUs (AMD EPYC).", "Together these used 5.8 vCPU-minutes."]}}